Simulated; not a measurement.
{"formula": "Ca5Al2Si3O14", "space_group": "C2/c", "property": "effective masses", "method": {"name": "r²SCAN without spin–orbit coupling or phonons, as the bare bands' conductivity masses, averaged over each edge's carriers at 300 K", "program": "The DFT code and BoltzTraP2 26.3.1", "known_error": "We have no test on bands as narrow as its holes', whose masses depend strongly on the functional, and whose real carriers often hop as small polarons, while in our tests the electrons' masses of 12 semiconductors were 8% off HSE06's."}, "notes": ["A carrier's mass is the harmonic mean over directions.", "The distance to the next band is the least at one k-point, among the states within 0.1 eV of the edge.", "Values are capped at 50 mₑ. A heavier mass is only rough, and the interpolation's noise can make it far too light.", "The remaining notes are on the crystal's structure and ground state.", "The gap in r²SCAN is typically 20 to 30% too narrow, by our tests."], "structure": {"cell": {"a": 9.044, "b": 5.173, "c": 21.584, "beta": 97.98}, "sites": [["Ca", "4e", 0, 0.1865, 0.25], ["Ca", "8f", 0.096, 0.2501, 0.5403], ["Ca", "8f", 0.2057, 0.2555, 0.861], ["Al", "8f", 0.0518, 0.245, 0.4018], ["Si", "4c", 0.25, 0.25, 0], ["Si", "8f", 0.1428, 0.2622, 0.684], ["O", "8f", 0.0371, 0.0357, 0.6477], ["O", "8f", 0.0626, 0.4652, 0.1605], ["O", "8f", 0.1035, 0.2243, 0.0487], ["O", "8f", 0.135, 0.4726, 0.9485], ["O", "8f", 0.1632, 0.2053, 0.7569], ["O", "8f", 0.1721, 0.0145, 0.4536], ["O", "8f", 0.2, 0.2547, 0.3453]], "relaxed_in": "r²SCAN", "starting_structure": "a calculated one from the Materials Cloud three-dimensional crystals database, as copied in the data set Massive Atomic Diversity"}, "values": {"electron_mass_mₑ": 0.56, "electron_masses_by_direction_mₑ": {"along a": 0.49, "along b": 0.52, "normal to the ab plane": 0.74}, "electron_density_of_states_mass_mₑ": 0.56, "effective_density_of_conduction_states_at_300_K_per_cm3": 1e+19, "conduction_bottom_at": "Γ", "distance_to_the_next_conduction_band_eV": 0.04, "hole_mass_mₑ": 3.0, "hole_masses_by_direction_mₑ": {"along a": 1.6, "along b": 2.7, "normal to the ab plane": "over 50"}, "hole_density_of_states_mass_mₑ": 6.6, "effective_density_of_valence_states_at_300_K_per_cm3": 4.2e+20, "valence_top_at": "Γ", "distance_to_the_next_valence_band_eV": 0.0}, "ground_state": {"method": "r²SCAN", "program": "dft", "energy_above_hull_meV_per_atom": 57, "magnetic_order": "none"}, "notes_on_the_results": {"notes": ["Holes, whose edge lies at Γ: 1.59 mₑ along a, 2.72 along b and 470 normal to the ab plane, with a harmonic mean of 3.00. Their density-of-states mass, with all bands and valleys, is 6.56 mₑ. Two bands meet at the edge."]}, "run_times": {"this_property": ["r²SCAN single point with band energies, 6 runs (48 atoms, 25 k-points): from 21 s (bands at 45 k-points) to 99 s (bands at 320 k-points) on 16 vCPUs (AMD EPYC), summing to 6.0 min.", "BoltzTraP2, band interpolation and Boltzmann transport (48 atoms, 12 bands, 575 irreducible k-points): 18 s on 4 vCPUs (AMD EPYC).", "Together these used 98 vCPU-minutes."]}}